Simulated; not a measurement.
{"material": "amorphous SiO₂/largely crystalline HfO₂ with an oxide layer of Mg", "family": "dipole layers between amorphous silica and largely crystalline hafnia", "design": {"dopant": "Mg", "codopant": null, "share": 50}, "added_cations_1e14_per_cm2": {"Mg": 7.26}, "method": "Learned potentials made this structure. NEP89 quenched the two films, and PET-MAD relaxed them, and then, with every mass set to 25 u, melted the middle of the stack at 5000 K, held it at 3200 K for 4.5 ps, cooled it to 1400 K in 9 ps and then to 100 K, and relaxed it. r²SCAN at 500 eV (PAW, Γ point, dipole correction) then relaxed it for up to 12 steps, towards 0.12 eV/Å. Atoms tagged 0 stayed where the potentials put them, and those tagged 2 moved as one body. A threshold shift is the vacuum step of a blank, which is the same stack with a layer of HfO₂, less this stack's.", "check_against_measurements": "This method missed its check: for six elements, differences between mean shifts were 0.32 V off, where 0.25 was allowed and predicting no change gives 0.44. That supports a large change's direction, and not its size. The other quantities are unchecked.", "limits": "There is no silicon channel, gate metal or fixed charge, and the layer was put at the interface by hand. The potentials have no explicit long-range electrostatics. PET-MAD's energies favour large dipoles more than r²SCAN's do, so it probably exaggerates differences between layers. The slab's free faces can set its gap.", "note": "This is one small glass. Its step scatters by about 0.8 V from glass to glass, so only the mean of many is a prediction. A state's shares are as the DFT code divides it among the atoms, and another division would give other shares.", "caution": "Some of these results are doubtful; see the notes after them.", "zero_of_the_shifts": "The blank only adds HfO₂ to HfO₂, which should shift nothing, yet its vacuum step lies 0.26 ± 0.05 V from that of the stack with no layer, for an unknown cause. So the zero of these shifts is unsure by about that much, and those from the blank were mostly more negative than the measured ones.", "threshold_shift_of_all_cells_V": {"mean": -0.404, "standard_error": 0.085, "cells": 128, "mean_from_the_stack_with_no_layer": -0.139}, "r2SCAN": {"vacuum_step_hafnia_less_silica_eV": -3.219, "slab_gap_eV": 2.12, "highest_filled_state_shares": {"O": 0.95, "Si": 0.04, "Hf": 0.0, "Mg": 0.02}, "lowest_empty_state_shares": {"O": 0.38, "Si": 0.0, "Hf": 0.61, "Mg": 0.0}, "threshold_shift_V": 1.601, "largest_force_left_eV_per_angstrom": 0.09, "dopants": {"Mg": {"effective_coordination_number": 3.87, "oxygen_bond_angstrom": 1.997, "share_of_its_oxygens_on_Si": 0.72, "share_of_its_oxygens_on_Hf": 0.48}}, "Si_O_Si_bridges": 37, "oxygens_on_one_Si": 22, "O_O_bonds": 0}, "structure_from_the_learned_potentials": {"cell_angstrom": [10.5, 10.5, 29.0], "elements": "O O O O O O Si Si O Si Si O Si Si O O O Si O O O O O Si O Si O O O O O O Si O O Si Si Si O Si O O O O Si O O O Si O O Si Si Si O Si O O O Si O Si O O O Si O O O Si O O O Hf O Hf O O Hf O O O O O Hf Hf O O O O O O Hf O Hf O O O O Hf O O O O O O Hf Hf Hf Hf O O Hf O O O Hf Hf O O O Hf O O O Hf Hf Hf O Hf O O O Hf Hf O O Hf O O O O O Hf Mg Mg Mg O O O Mg O O O Mg O O Mg Mg Mg", "tags": "0100101101011100000011111000011001011101100101010000111000100011111111112112211222121222121121121111222111121211222221222121222221211211121121111111111111111111", "positions_angstrom": [[6.141, 8.973, 7.778], [1.668, 4.15, 14.003], [9.391, 1.949, 9.538], [10.166, 5.298, 6.732], [1.011, 7.605, 10.224], [6.963, 2.756, 8.89], [8.362, 3.166, 9.605], [2.117, 7.631, 16.145], [1.742, 6.793, 5.96], [4.301, 8.621, 10.982], [8.683, 5.002, 7.338], [9.41, 0.591, 11.777], [8.771, 3.789, 12.477], [5.292, 0.368, 15.653], [5.403, 3.307, 6.933], [3.148, 7.397, 8.137], [1.824, 9.548, 8.461], [3.17, 6.574, 6.732], [3.683, 3.306, 8.91], [4.172, 9.455, 9.527], [5.772, 9.104, 11.416], [6.862, 0.864, 12.214], [9.209, 7.069, 11.424], [3.756, 3.248, 10.58], [4.3, 7.006, 10.694], [0.199, 6.823, 6.482], [8.494, 9.266, 7.054], [4.538, 7.1, 6.004], [6.724, 8.22, 5.483], [4.339, 1.846, 11.122], [5.31, 3.324, 13.982], [7.877, 6.436, 7.117], [0.592, 8.653, 9.048], [2.35, 3.771, 11.329], [10.077, 9.801, 9.531], [10.19, 0.741, 10.312], [0.308, 7.342, 11.629], [8.47, 4.191, 16.431], [7.638, 0.006, 9.292], [7.777, 6.624, 12.029], [2.011, 6.194, 15.434], [3.407, 5.007, 6.984], [8.854, 4.558, 8.911], [0.983, 6.034, 12.42], [5.357, 8.448, 6.421], [9.355, 4.919, 15.298], [4.016, 9.436, 6.763], [5.178, 0.212, 14.066], [8.147, 7.855, 6.272], [7.968, 3.675, 6.652], [6.979, 1.038, 6.945], [7.304, 10.127, 7.766], [5.596, 3.39, 15.524], [5.285, 5.778, 10.378], [8.499, 0.029, 14.14], [4.506, 4.257, 7.899], [0.11, 7.644, 7.884], [5.345, 5.358, 8.813], [7.232, 7.537, 13.26], [3.329, 9.028, 8.211], [9.567, 7.525, 5.504], [6.842, 2.643, 7.28], [7.954, 3.455, 11.142], [8.489, 2.548, 13.5], [3.194, 9.068, 11.998], [8.321, 1.04, 12.838], [4.788, 4.424, 11.102], [1.193, 0.995, 10.709], [6.773, 6.202, 10.874], [1.342, 4.353, 12.424], [8.185, 5.25, 12.948], [10.312, 10.236, 16.181], [10.37, 3.552, 23.516], [3.686, 9.32, 18.176], [5.514, 8.119, 18.536], [10.369, 10.243, 21.99], [5.119, 9.124, 21.703], [8.587, 0.199, 17.884], [4.899, 6.485, 19.521], [5.118, 6.402, 21.504], [5.12, 3.873, 21.694], [6.867, 3.553, 23.513], [3.3, 2.442, 19.15], [8.619, 9.128, 21.697], [5.076, 1.644, 19.512], [6.869, 4.991, 21.984], [10.371, 6.359, 23.455], [10.367, 1.109, 23.467], [5.214, 0.208, 18.186], [1.618, 9.123, 21.698], [10.374, 5.169, 19.853], [3.375, 5.253, 19.839], [1.618, 7.65, 23.087], [3.366, 10.48, 19.936], [1.768, 0.495, 15.789], [8.62, 3.878, 21.701], [8.411, 8.057, 18.13], [1.099, 7.662, 17.46], [8.964, 2.718, 16.844], [6.917, 9.474, 18.095], [5.126, 1.152, 21.506], [8.619, 6.405, 21.501], [3.366, 8.799, 23.517], [7.054, 10.431, 19.92], [3.576, 7.912, 16.722], [10.422, 7.659, 19.572], [10.295, 9.309, 14.255], [1.619, 2.404, 23.092], [8.736, 6.39, 19.34], [5.118, 7.652, 23.09], [1.56, 4.919, 17.735], [1.666, 8.82, 15.161], [10.371, 4.989, 21.984], [3.369, 6.356, 23.459], [1.623, 6.4, 21.501], [10.367, 8.8, 23.514], [3.369, 10.237, 21.989], [10.279, 9.202, 18.2], [6.868, 6.359, 23.458], [6.869, 8.801, 23.516], [8.62, 1.158, 21.506], [1.704, 1.291, 19.421], [1.621, 3.871, 21.697], [3.154, 7.74, 19.403], [3.37, 3.55, 23.514], [3.37, 4.989, 21.984], [8.618, 7.655, 23.086], [5.12, 2.405, 23.088], [3.371, 1.108, 23.458], [8.56, 1.488, 19.441], [1.615, 1.151, 21.509], [9.702, 7.498, 14.681], [1.176, 0.471, 13.922], [6.869, 10.243, 21.991], [2.394, 4.196, 16.022], [8.776, 5.069, 17.796], [6.869, 2.532, 19.327], [8.619, 2.405, 23.093], [10.447, 2.351, 19.276], [10.362, 10.393, 19.836], [6.873, 1.11, 23.466], [1.735, 10.305, 17.937], [3.755, 0.135, 16.223], [1.58, 6.395, 19.248], [5.228, 1.805, 12.851], [10.445, 3.93, 18.225], [1.847, 10.369, 12.101], [4.318, 4.01, 16.344], [6.462, 9.806, 16.138], [10.34, 3.798, 12.144], [6.111, 0.269, 10.408], [1.643, 2.387, 16.393], [0.463, 8.712, 12.468], [6.912, 4.342, 15.933], [0.367, 5.91, 14.452], [6.798, 5.725, 19.758], [5.936, 1.851, 16.079], [6.393, 9.406, 13.188], [8.119, 6.375, 14.651], [8.655, 0.949, 16.017]]}, "structure_after_r2SCAN": {"cell_angstrom": [10.5, 10.5, 29.0], "elements": "O O O O O O Si Si O Si Si O Si Si O O O Si O O O O O Si O Si O O O O O O Si O O Si Si Si O Si O O O O Si O O O Si O O Si Si Si O Si O O O Si O Si O O O Si O O O Si O O O Hf O Hf O O Hf O O O O O Hf Hf O O O O O O Hf O Hf O O O O Hf O O O O O O Hf Hf Hf Hf O O Hf O O O Hf Hf O O O Hf O O O Hf Hf Hf O Hf O O O Hf Hf O O Hf O O O O O Hf Mg Mg Mg O O O Mg O O O Mg O O Mg Mg Mg", "tags": "0100101101011100000011111000011001011101100101010000111000100011111111112112211222121222121121121111222111121211222221222121222221211211121121111111111111111111", "positions_angstrom": [[6.141, 8.973, 7.778], [1.668, 4.136, 14.028], [9.391, 1.949, 9.538], [10.166, 5.298, 6.732], [1.021, 7.623, 10.242], [6.963, 2.756, 8.89], [8.363, 3.166, 9.599], [2.173, 7.568, 16.248], [1.742, 6.793, 5.96], [4.303, 8.637, 10.978], [8.683, 5.002, 7.338], [9.454, 0.586, 11.793], [8.797, 3.788, 12.466], [5.346, 0.354, 15.747], [5.403, 3.307, 6.933], [3.148, 7.397, 8.137], [1.824, 9.548, 8.461], [3.17, 6.574, 6.732], [3.683, 3.306, 8.91], [4.172, 9.455, 9.527], [5.768, 9.134, 11.421], [6.929, 0.818, 12.301], [9.242, 7.066, 11.456], [3.798, 3.251, 10.584], [4.33, 7.021, 10.7], [0.199, 6.823, 6.482], [8.494, 9.266, 7.054], [4.538, 7.1, 6.004], [6.724, 8.22, 5.483], [4.422, 1.867, 11.142], [5.423, 3.306, 14.047], [7.877, 6.436, 7.117], [0.592, 8.653, 9.048], [2.396, 3.758, 11.366], [10.077, 9.801, 9.531], [10.205, 0.742, 10.309], [0.336, 7.348, 11.653], [8.498, 4.173, 16.514], [7.638, 0.006, 9.292], [7.803, 6.622, 12.042], [1.987, 6.149, 15.529], [3.407, 5.007, 6.984], [8.854, 4.558, 8.911], [1.024, 6.044, 12.447], [5.357, 8.448, 6.421], [9.346, 4.921, 15.37], [4.016, 9.436, 6.763], [5.241, 0.22, 14.16], [8.147, 7.855, 6.272], [7.968, 3.675, 6.652], [6.979, 1.038, 6.945], [7.304, 10.127, 7.766], [5.62, 3.384, 15.602], [5.307, 5.79, 10.374], [8.651, 0.059, 14.218], [4.506, 4.257, 7.899], [0.11, 7.644, 7.884], [5.345, 5.358, 8.813], [7.263, 7.544, 13.274], [3.329, 9.028, 8.211], [9.567, 7.525, 5.504], [6.842, 2.643, 7.28], [7.965, 3.452, 11.143], [8.552, 2.559, 13.506], [3.196, 9.068, 12.006], [8.402, 1.031, 12.892], [4.811, 4.441, 11.105], [1.208, 0.999, 10.721], [6.801, 6.205, 10.882], [1.371, 4.359, 12.434], [8.217, 5.248, 12.963], [10.402, 10.181, 16.299], [10.446, 3.473, 23.647], [3.748, 9.221, 18.286], [5.599, 8.034, 18.654], [10.444, 10.164, 22.121], [5.194, 9.045, 21.834], [8.665, 0.139, 17.998], [4.984, 6.396, 19.637], [5.194, 6.323, 21.635], [5.195, 3.794, 21.825], [6.942, 3.474, 23.644], [3.374, 2.349, 19.286], [8.694, 9.049, 21.829], [5.144, 1.537, 19.634], [6.944, 4.912, 22.115], [10.446, 6.28, 23.587], [10.442, 1.03, 23.598], [5.271, 0.102, 18.326], [1.693, 9.044, 21.83], [10.441, 5.076, 19.974], [3.457, 5.171, 19.977], [1.693, 7.571, 23.218], [3.438, 10.39, 20.069], [1.85, 0.441, 15.886], [8.695, 3.799, 21.832], [8.487, 7.994, 18.269], [1.194, 7.613, 17.592], [9.016, 2.699, 16.91], [6.989, 9.412, 18.194], [5.202, 1.073, 21.637], [8.694, 6.326, 21.632], [3.441, 8.72, 23.649], [7.132, 10.331, 20.045], [3.644, 7.814, 16.829], [10.503, 7.57, 19.69], [10.376, 9.274, 14.336], [1.694, 2.325, 23.223], [8.812, 6.312, 19.455], [5.193, 7.573, 23.221], [1.617, 4.855, 17.829], [1.73, 8.766, 15.278], [10.446, 4.91, 22.115], [3.445, 6.277, 23.59], [1.698, 6.321, 21.632], [10.442, 8.721, 23.646], [3.444, 10.158, 22.12], [10.353, 9.122, 18.317], [6.943, 6.28, 23.59], [6.944, 8.722, 23.647], [8.695, 1.078, 21.638], [1.779, 1.206, 19.544], [1.696, 3.792, 21.828], [3.238, 7.64, 19.524], [3.445, 3.471, 23.646], [3.445, 4.91, 22.116], [8.693, 7.576, 23.217], [5.196, 2.326, 23.22], [3.447, 1.029, 23.59], [8.634, 1.39, 19.572], [1.69, 1.071, 21.64], [9.736, 7.483, 14.756], [1.28, 0.424, 14.022], [6.944, 10.164, 22.122], [2.392, 4.158, 16.049], [8.84, 5.03, 17.894], [6.941, 2.423, 19.456], [8.694, 2.326, 23.224], [10.516, 2.257, 19.368], [10.435, 10.298, 19.97], [6.948, 1.031, 23.598], [1.818, 10.243, 18.064], [3.827, 0.042, 16.33], [1.652, 6.304, 19.348], [5.303, 1.811, 12.887], [10.494, 3.844, 18.304], [1.86, 10.385, 12.124], [4.311, 4.04, 16.343], [6.549, 9.837, 16.258], [10.365, 3.829, 12.131], [6.143, 0.298, 10.434], [1.68, 2.341, 16.458], [0.487, 8.697, 12.533], [6.92, 4.316, 16.084], [0.37, 5.877, 14.484], [6.88, 5.633, 19.913], [5.866, 1.86, 16.223], [6.381, 9.396, 13.184], [8.136, 6.378, 14.67], [8.791, 0.899, 16.125]]}, "notes_on_the_results": {"known_limit": "The melt's height was fixed by an assumed volume for each oxide, mostly near its crystal's, so the added thickness largely repeats that input, and says little about which volumes suit a glass. Also, the blank's own HfO₂ opens about two Si–O–Si bridges a cell, and leaves about four more oxygens on one Si, so a gain in bridges against the blank needn't mean that a layer makes any. "}, "run_times": ["melt and quench of 2 cells with the learned potential PET-MAD, 64 runs (160 atoms): 1,959 to 4,689 s each on 4 vCPUs (AMD EPYC, Intel Xeon).", "r²SCAN relaxation, 128 runs (160 atoms): 95 to 532 s each on 16 vCPUs (AMD EPYC, Intel Xeon).", "HSE06 single point, 4 runs (160 atoms): 400 to 609 s each on 16 vCPUs (AMD EPYC, Intel Xeon)."]}